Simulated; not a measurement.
{"formula": "Ag2PO4", "space_group": "P2_1/m", "property": "electric field gradients and quadrupole couplings", "method": {"name": "r²SCAN", "program": "dft", "known_error": "In our tests on 74 crystals, none a known magnet or with a U, 83 quadrupole couplings lay typically 10% from the measured ones, but small ones can be far off, and in four salts with nearly degenerate d orbitals Fe's Mössbauer splittings were mostly 1.6 to 3 times too large."}, "notes": ["The gradients are for atoms at rest. Vzz is the tensor's principal value of largest size. A coupling is the size of eQVzz/h, for the isotope's tabulated quadrupole moment Q (Stone, IAEA, INDC(NDS)-0833, 2021). A site's number counts its element's sites in the structure's order.", "The gradients are those of the magnetic state, whose order, uneven filling of the orbitals or slight distortion can give a site a gradient or an asymmetry that the structure's symmetry forbids. Where it makes a site's atoms differ, the largest is given. An NQR line leaves out the hyperfine field of that order, which would split it.", "The remaining notes are on the crystal's structure and ground state.", "Without a U, r²SCAN can turn an insulating oxide or halide with moments into a metal.", "r²SCAN can give a metal moments that are too large, or that the real one lacks, and can choose the wrong order."], "caution": "Some of these results are doubtful; see the notes after them.", "structure": {"cell": {"a": 6.001, "b": 5.95, "c": 6.188, "beta": 107.19}, "sites": [["Ag", "2e", 0.1375, 0.25, 0.0397], ["Ag", "2e", 0.6554, 0.25, 0.3943], ["P", "2e", 0.6269, 0.25, 0.8522], ["O", "2e", 0.3725, 0.25, 0.8439], ["O", "2e", 0.793, 0.25, 0.0982], ["O", "4f", 0.3134, 0.5443, 0.2775]], "relaxed_in": "r²SCAN", "starting_structure": "a calculated one from the Alexandria database"}, "values": {"sites": {"Ag1": {"Vzz_1e21_V_per_m2": -4.13, "asymmetry": 0.27}, "Ag2": {"Vzz_1e21_V_per_m2": -7.81, "asymmetry": 0.08}, "P": {"Vzz_1e21_V_per_m2": -1.6, "asymmetry": 0.26}, "O1": {"Vzz_1e21_V_per_m2": 9.36, "asymmetry": 0.56, "Vzz_axis": "at 14° to its shortest bond (to P)", "isotope": "17O", "quadrupole_coupling_size_MHz": 5.79, "highest_NQR_line_MHz": 1.65}, "O2": {"Vzz_1e21_V_per_m2": -8.26, "asymmetry": 0.6, "Vzz_axis": "along b", "isotope": "17O", "quadrupole_coupling_size_MHz": 5.11, "highest_NQR_line_MHz": 1.45}, "O3": {"Vzz_1e21_V_per_m2": -7.84, "asymmetry": 0.46, "Vzz_axis": "at 89° to its shortest bond (to P)", "isotope": "17O", "quadrupole_coupling_size_MHz": 4.85, "highest_NQR_line_MHz": 1.4}}}, "ground_state": {"method": "r²SCAN", "program": "dft", "energy_above_hull_meV_per_atom": 106, "magnetic_order": "ferromagnetic", "kind_of_order_is_decided_in_this_method": false}, "notes_on_the_results": {"notes": ["By Löwdin's projections, O1's p orbital along the axis of Vzz holds 1.57 electrons, and the two across it 1.77 each on average; O2's p orbital along the axis of Vzz holds 1.82 electrons, and the two across it 1.64 each on average; O3's p orbital along the axis of Vzz holds 1.81 electrons, and the two across it 1.62 each on average. These counts move charge from anions to cations, so they compare only between sites with like neighbours, and to about 0.03 electron. In our tests such counts followed large changes of a gradient, but not always those of about 10%.", "At Ag1, Ag2 and P, a coarser mesh of k-points may change the gradient by up to a quarter, or by 0.04 × 10²¹ V/m² where it is small.", "The remaining notes are on the crystal's structure and ground state.", "The crystal's relaxation moved far from the starting structure.", "The crystal lies 106 meV per atom above another structure of this formula, one built by analogy with a form of Ag₂SO₄, in space group Fddd.", "The magnetic order is undecided, since the lowest states are too close to rank with confidence."]}, "run_times": {"this_property": ["r²SCAN single point with electric field gradients, 2 runs (14 atoms, spin-polarised): 70 s (432 k-points) and 95 s (972 k-points) on 16 vCPUs (Intel Xeon).", "r²SCAN single point (14 atoms, 448 k-points, spin-polarised): 83 s on 16 vCPUs (Intel Xeon).", "Together these used 66 vCPU-minutes."]}}